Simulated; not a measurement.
{"formula": "Sc2Co5InB2", "space_group": "P4/mbm", "property": "Bader charges", "method": {"name": "r²SCAN, with Bader's analysis of the density", "program": "our DFT code", "known_error": "In our tests on over 100 crystals, our DFT code's and VASP's mean charges of an element differed by 0.01 e in the median, and by about 0.3 e at most, in perchlorates, where our DFT code's match a calculation with all the electrons."}, "notes": ["Sites are numbered by element in the order of the structure's list, and are given only where an element's atoms differ by 0.05 e or more.", "A Bader charge is not an oxidation state: in a salt it's usually smaller, and in an alloy it also counts how the atoms share the space.", "Our own script averages the atoms' charges, and gives any maximum of the density on a bond between two like atoms of a non-metal or metalloid to those atoms.", "Electrons between the atoms, as in an electride, count as an atom's unless the density has a maximum there.", "The remaining notes are on the crystal's structure and ground state.", "r²SCAN puts the magnetic metals Cr, Fe and Co too low in energy beside many of their compounds, so one that has been made can seem unstable, most of all where that element is among its competing phases.", "r²SCAN can give a metal moments that are too large, or that the real one lacks, and can choose the wrong order."], "values": {"mean_charges_e": {"Sc": 1.55, "Co": -0.41, "In": 0.06, "B": -0.55}, "charges_of_unlike_sites_e": {"Co1": -0.26, "Co2": -0.45}, "mean_basin_volumes_Å3": {"Sc": 9.8, "Co": 12.9, "In": 16.8, "B": 8.5}}, "structure": {"cell": {"a": 8.898, "c": 2.984}, "sites": [["Sc", "4g", 0.1765, 0.6765, 0], ["Co", "2c", 0, 0.5, 0.5], ["Co", "8j", 0.0698, 0.2321, 0.5], ["In", "2a", 0, 0, 0], ["B", "4g", 0.3817, 0.8817, 0]], "relaxed_in": "r²SCAN", "starting_structure": "a calculated one from the Alexandria database"}, "ground_state": {"method": "r²SCAN", "program": "our DFT code", "energy_above_hull_meV_per_atom": 10, "magnetic_order": "ferrimagnetic", "kind_of_order_is_decided_in_this_method": false}, "run_times": {"this_property": ["Our DFT code, r²SCAN single point with Bader charges (20 atoms, 352 k-points, spin-polarised): 2.5 min on 16 vCPUs (AMD EPYC)."]}}